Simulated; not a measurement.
{"molecule": "InMe(acac)", "what": "The cross section and rate for the ionisation of (acetylacetonato)(methyl)indium by electrons, with its polarisability, in the gas", "formula": "C6H10InO2", "ligands": {"Me": "methyl", "acac": "acetylacetonato"}, "about": "Each species is calculated as one molecule in vacuum, in its lowest form found. Molecules are chosen to fill series, and some have never been made.", "series": ["The ions of MMe(acac), in the gas", "The ions of InMeX, in the gas", "The ions of InMeₙ(acac), in the gas", "The ions of InMe₂₋ₙ(acac)ₙ, in the gas"], "method": {"structure": "The lowest form found of the neutral, a doublet, from starts that the learned potential OrbMol-v2 proposed. It was relaxed in ωB97X-D3(BJ), in PySCF.", "cross_section": "The binary-encounter-Bethe (BEB) model of Kim and Rudd (Phys. Rev. A 50, 3954), a formula with no fitted constant, on the binding and kinetic energies of Hartree–Fock orbitals from PySCF 2.15.1. Those are in def2-TZVP. The level with the largest share (99%) of the orbital that ωB97X-D3(BJ)'s ion lacks is moved to ωB97M-V's vertical ionisation energy, as is any that lies above that, and the others keep Hartree–Fock's energies, which are often too deep. The rates depend strongly on those levels, so they're rougher than the peak. It's the total over all the ions that a collision gives, but leaves out excitation followed by autoionisation. Orbitals of like energies are listed together. Atoms beyond Ne have that basis uncontracted, and SBKJC core potentials, after Huo and Kim (Chem. Phys. Lett. 319, 576). Ionisation from those cores is left out.", "on_G₀W₀'s_levels": "The same sum, on ωB97X-D3(BJ)'s orbitals in that basis, with their binding energies from PySCF's G₀W₀ (density-fitted, by analytic continuation), and with no level moved. Each estimates a band of the photoelectron spectrum, without spin–orbit coupling, though beyond about 20 eV a real band often breaks up into satellites. Levels that DFT puts deeper than 40 eV only keep DFT's energies, and are marked so. A level's make-up is Löwdin's, in the free atoms' orbitals. Each spin has levels of its own, which only roughly stand for the ion's multiplets.", "dipole_and_polarisability": "ωB97M-V without its VV10 term, in PySCF, with all electrons in x2c-TZVPPall and diffuse functions. The polarisability is the electronic part alone, from the dipole in small static fields."}, "checks_against_measurements": ["On 13 measured peak cross sections of main-group molecules (etchants, CO2 and halides of Si, Ga, Ge and Sn), BEB on Hartree–Fock's levels is off by a mean of 1.54 Å² (20.6%), and it misses the limits that were set beforehand (20% in values, 50% in their differences, and 85% of those with the right sign). Its mean signed error is -9.8%, and its largest is 3.71 Å². Its differences between related molecules are 38% off, and 10 of the 11 that are clearly not zero have the right sign. On those 13, BEB on G₀W₀'s levels is off by 22.7%, and misses the limits too. On 7 more (alcohols, oxides of nitrogen and C2H2), which are too few to judge, the two are off by 12.5% and 20.6%, or 16.1% and 19.5% with a rough value for SiMe4.", "The rates, and the cross sections away from the peak, aren't checked.", "On 240 measured photoelectron bands up to 20 eV, of 50 small closed-shell molecules with no metal (matched in order), G₀W₀ is off by a mean of 0.24 eV (1.6%) and at most 1.0 eV, which passes the limit of 3% that was set beforehand. On 58 measured first bands of closed shells, many with heavy atoms, G₀W₀ is off by a mean of 0.15 eV (1.3%) and at most 0.5 eV, which passes the limit of 3% that was set beforehand. Radicals' aren't checked.", "On 16 measured polarisabilities (of hydrides, halides, three metallocenes and OsO4), ωB97M-V is off by a mean of 0.31 Å³ (3.6%), which passes the limit of 6% that was set beforehand, as do its trends. It had no case like this one, so this counts as unchecked."], "vertical_ionisation_energy_eV": {"ωB97M-V": 6.92, "PBE0-D3(BJ)": 6.85, "r²SCAN-D4": 6.88, "B2GP-PLYP-D3(BJ)": 6.87}, "Hartree–Fock_orbitals_[binding_eV,kinetic_eV,electrons]": [[7.4, 24.8, 1, "moved to the ionisation energy"], [9.3, 36.4, 2], [10.1, 30.7, 1], [11.4, 35.4, 1], [11.5, 60.6, 2], [13.3, 51.5, 2], [13.9, 48.3, 2], [14.4, 26.3, 2], [14.4, 34.0, 3], [14.6, 29.0, 1], [14.9, 33.4, 2], [15.4, 29.8, 2], [15.5, 40.0, 2], [16.2, 30.7, 2], [16.5, 46.5, 2], [16.8, 31.7, 2], [18.1, 37.2, 2], [18.3, 52.3, 2], [20.2, 52.3, 2], [22.0, 47.6, 2], [24.2, 39.8, 2], [26.1, 38.8, 2], [27.1, 90.6, 2], [27.2, 119.4, 8], [28.0, 69.2, 2], [29.0, 45.5, 2], [37.5, 70.0, 4], [96.6, 89.6, 6], [143.9, 59.7, 2], [306.4, 435.9, 12], [559.1, 794.4, 4]], "BEB_cross_section_Å²": {"8 eV": 0.204, "10 eV": 0.67, "12 eV": 1.46, "15 eV": 2.95, "20 eV": 6.9, "30 eV": 13.1, "50 eV": 18.9, "70 eV": 20.4, "100 eV": 20.3, "200 eV": 16.7, "500 eV": 10.1, "1000 eV": 6.23}, "its_peak": {"eV": 80, "Å²": 20.6}, "BEB_rate_coefficient_for_Maxwellian_electrons_m³_per_s": {"kT = 2 eV": {"value": 8.9e-16, "with_the_methods'_highest_and_lowest_ionisation_energies": [8.9e-16, 9.2e-16]}, "kT = 3 eV": {"value": 5.1e-15, "with_the_methods'_highest_and_lowest_ionisation_energies": [5.1e-15, 5.2e-15]}, "kT = 5 eV": {"value": 2.8e-14, "with_the_methods'_highest_and_lowest_ionisation_energies": [2.8e-14, 2.8e-14]}, "kT = 10 eV": {"value": 1.4e-13, "with_the_methods'_highest_and_lowest_ionisation_energies": [1.4e-13, 1.4e-13]}}, "on_G₀W₀'s_levels": {"G₀W₀_levels_[binding_eV,kinetic_eV,electrons,make-up]": [[7.1, 28.6, 1, "32% In 5s, 30% In 5p"], [8.8, 41.1, 2, "60% C 2p, 32% O 2p"], [9.8, 37.4, 1, "52% C 2p"], [9.9, 63.9, 2, "68% O 2p, 26% C 2p"], [10.4, 43.7, 1, "46% C 2p, 31% O 2p"], [11.5, 52.1, 1, "54% O 2p, 23% C 2p"], [11.8, 48.0, 1, "42% O 2p, 29% C 2p"], [12.4, 49.3, 2, "58% O 2p, 29% C 2p"], [13.1, 38.5, 2, "44% C 2p, 30% O 2p"], [13.6, 28.6, 4, "57% C 2p, 36% H 1s"], [13.7, 32.8, 2, "58% C 2p, 32% H 1s"], [14.3, 31.8, 2, "56% C 2p, 34% H 1s"], [14.3, 38.5, 2, "49% C 2p, 22% H 1s"], [14.7, 46.5, 2, "50% C 2p, 36% O 2p"], [15.1, 31.1, 4, "59% C 2p"], [16.2, 36.2, 2, "56% C 2p"], [16.2, 52.8, 2, "39% O 2p, 38% C 2p"], [17.8, 52.2, 2, "42% O 2p"], [19.3, 47.8, 2, "43% C 2p, 26% C 2s"], [21.4, 45.4, 2, "44% C 2s, 35% H 1s"], [22.7, 44.1, 2, "42% C 2s, 28% C 2p"], [23.6, 115.5, 8, "93% In 4d"], [23.7, 105.0, 2, "80% In 4d"], [24.2, 53.2, 2, "40% C 2s"], [24.7, 46.1, 2, "53% C 2s, 22% C 2p"], [31.4, 70.4, 4, "57% O 2s"], [84.4, 89.8, 6, "100% In 4p", "DFT's"], [127.5, 60.5, 2, "99% In 4s", "DFT's"], [280.3, 435.5, 12, "99% C 1s", "DFT's"], [522.8, 793.8, 4, "100% O 1s", "DFT's"]], "BEB_cross_section_Å²": {"8 eV": 0.145, "10 eV": 0.672, "12 eV": 1.66, "15 eV": 3.78, "20 eV": 8.65, "30 eV": 15.8, "50 eV": 22.1, "70 eV": 23.6, "100 eV": 23.3, "200 eV": 19.0, "500 eV": 11.4, "1000 eV": 7.02}, "its_peak": {"eV": 78, "Å²": 23.7}, "BEB_rate_coefficient_for_Maxwellian_electrons_m³_per_s": {"kT = 2 eV": 9.7e-16, "kT = 3 eV": 6e-15, "kT = 5 eV": 3.4e-14, "kT = 10 eV": 1.6e-13}, "agreement": "Its first level, at 7.10 eV, is 3% above ωB97M-V's vertical ionisation energy. Its peak is 15% above that on Hartree–Fock's levels, and its rate at kT = 3 eV is 18% above theirs."}, "in_ωB97M-V": {"dipole_moment_D": 2.12, "mean_polarisability_Å³": 19.4}, "atoms_in_ωB97X-D3(BJ)_Å": "In 0.000 0.000 0.000; C 1.967 0.935 -0.042; H 2.019 1.548 -0.955; H 2.754 0.168 -0.062; H 2.098 1.573 0.844; C -1.318 -0.906 -4.179; C -1.235 -0.171 -2.861; O -0.368 -0.625 -2.048; C -2.086 0.929 -2.639; C -2.114 1.745 -1.491; C -3.072 2.913 -1.447; O -1.390 1.608 -0.454; H -0.333 -0.868 -4.669; H -2.078 -0.488 -4.852; H -1.543 -1.966 -3.982; H -2.775 1.188 -3.443; H -2.497 3.839 -1.295; H -3.675 3.002 -2.360; H -3.736 2.796 -0.577", "run_times": ["ωB97X-D3(BJ) relaxations of a neutral species, with its vibrations, and its single points in four functionals and with spin–orbit coupling, and its ions at that structure, its Hartree–Fock orbitals and its dipole in small fields, in PySCF (19 atoms): 1,622 s on 8 vCPUs (AMD EPYC).", "ωB97X-D3(BJ) single points of a neutral and its cation, with the neutral's Hartree–Fock orbitals and G0W0 levels, in PySCF (19 atoms): 314 s on 8 vCPUs (Intel Xeon)."]}